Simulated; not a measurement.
{"formula": "Y4SiCSb", "space_group": "Cmcm", "property": "electric field gradients and quadrupole couplings", "method": {"name": "r²SCAN", "program": "dft", "known_error": "In our tests on 74 crystals, 83 quadrupole couplings of various elements lay typically 10% from the measured ones, and within 25% four times in five, though small ones can be far off."}, "notes": ["The gradients are for atoms at rest. Vzz is the tensor's principal value of largest size. A coupling is the size of eQVzz/h, for the isotope's tabulated quadrupole moment Q (Stone, IAEA, INDC(NDS)-0833, 2021). A site's number counts its element's sites in the structure's order.", "Spin–orbit coupling is left out, which can move the gradients at and beside Sb. In our tests it moved some heavy elements' by next to nothing, and Bi's in Bi₂Se₃ by over half."], "caution": "Some of these results are doubtful; see the notes after them.", "values": {"sites": {"Y1": {"Vzz_1e21_V_per_m2": -13.5, "asymmetry": 0.18}, "Y2": {"Vzz_1e21_V_per_m2": -13.5, "asymmetry": 0.2}, "Y3": {"Vzz_1e21_V_per_m2": -25.8, "asymmetry": 0.19}, "Si": {"Vzz_1e21_V_per_m2": -2.2, "asymmetry": 0.04}, "C": {"Vzz_1e21_V_per_m2": 0.98, "asymmetry": 0.02}, "Sb": {"Vzz_1e21_V_per_m2": -10.0, "asymmetry": 0.13, "Vzz_axis": "along b (towards a neighbouring Y)", "isotope": "121Sb", "quadrupole_coupling_size_MHz": 131, "highest_NQR_line_MHz": 39.3}}}, "structure": {"cell": {"a": 6.692, "b": 15.389, "c": 6.704}, "sites": [["Y", "4c", 0, 0.0817, 0.25], ["Y", "4c", 0, 0.4086, 0.25], ["Y", "8d", 0.25, 0.25, 0], ["Si", "4c", 0, 0.8857, 0.25], ["C", "4c", 0, 0.2474, 0.25], ["Sb", "4c", 0, 0.607, 0.25]], "relaxed_in": "r²SCAN", "starting_structure": "a calculated one from the Alexandria database"}, "ground_state": {"method": "r²SCAN", "program": "dft", "energy_above_hull_meV_per_atom": 45, "magnetic_order": "none"}, "notes_on_the_results": {"notes": ["By Löwdin's projections, Sb's p orbital along the axis of Vzz holds 1.36 electrons, and the two across it 1.31 each on average. These counts move charge from anions to cations, so they compare only between sites with like neighbours, and to about 0.03 electron. In our tests an imbalance of under 0.2 electron followed the gradient poorly.", "At Y1, Y2, Y3, Si and C, a coarser mesh of k-points may change the gradient by up to a quarter, or by 0.04 × 10²¹ V/m² where it is small."]}, "run_times": {"this_property": ["r²SCAN single point with electric field gradients, 2 runs (14 atoms): 12 s (288 k-points) and 20 s (640 k-points) on 16 vCPUs (AMD EPYC).", "r²SCAN single point (14 atoms, 288 k-points): 14 s on 16 vCPUs (AMD EPYC).", "Together these used 12 vCPU-minutes."]}}